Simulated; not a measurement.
{"formula": "Zn8TeSe7", "space_group": "F-43m", "property": "phonon spectrum", "method": {"name": "harmonic phonons by finite displacements in r²SCAN", "program": "The DFT code for the forces and phonopy 4.13 for the interpolation, with our own scripts for the force constants and sums", "known_error": "In our tests of r²SCAN on insulators without moments, the highest optical frequency at Γ, without any longitudinal shift, was typically 1.3% from the measured one (91 crystals) and the entropy at 298 K 1.2% (62), with nine in ten within about 6 and 4%, but one soft polar mode was 30% too low."}, "notes": ["The force constants are from frozen waves at 3 distinct wavevectors, on a superlattice that is at least 16 Å across.", "The LO–TO splitting is from Born charges and ε∞ found by perturbation theory with r²SCAN.", "The optical frequencies at Γ are without the shift of the longitudinal modes.", "The sums over the modes are given whether or not the crystal survives to each temperature, and leave out anharmonicity and thermal expansion.", "An instability between the calculated wavevectors could be missed, as could a weak one to a uniform strain.", "The Debye temperature is that of a Debye spectrum with the same mean frequency, and can lie far from the usual one, which rests on the sound waves.", "The dispersion's lines are in the reciprocal axes of the conventional cell, and run from Γ up to the wave that doubles the primitive cell. A point with * is interpolated, which is least sure for the lowest branches, and can make a real mode imaginary. At ζ = 0 the longitudinal modes have their shift for that direction.", "The values leave out spin–orbit coupling.", "The remaining notes are on the crystal's structure and ground state.", "The gap in r²SCAN is typically 20 to 30% too narrow, by our tests.", "With spin–orbit coupling a gap in r²SCAN is usually too narrow, so it needn't be nearer the real one than the gap without."], "structure": {"cell": {"a": 11.449}, "sites": [["Zn", "16e", 0.1299, 0.1299, 0.1299], ["Zn", "16e", 0.6247, 0.6247, 0.6247], ["Te", "4a", 0, 0, 0], ["Se", "4b", 0.5, 0.5, 0.5], ["Se", "24g", 0.5005, 0.25, 0.25]], "relaxed_in": "r²SCAN", "starting_structure": "an ordered model of a disordered alloy, made by putting other elements into a structure from the Materials Project or the Crystallography Open Database and relaxing it with the learned potential PET-OMat"}, "values": {"has_imaginary_modes": false, "highest_frequency_cm-1": 242, "optical_frequencies_at_gamma_cm-1": [51, 51, 51, 54, 54, 54, 54, 54, 70, 70, 70, 70, 70, 70, 166, 166, 166, 174, 187, 187, 187, 191, 191, 195, 195, 195, 196, 196, 196, 198, 200, 200, 200, 203, 203, 203, 203, 203, 209, 210, 210, 210, 212, 212, 212], "highest_longitudinal_frequency_at_gamma_cm-1": 242, "frequencies_at_zone_boundary_cm-1": {"L": [42, 42, 44, 44, 64, 64, 65, 68, 69, 69, 81, 85, 85, 87, 87, 88, 108, 111, 152, 152, 154, 154, 154, 159, 193, 193, 194, 194, 194, 197, 197, 198, 200, 200, 203, 205, 205, 207, 207, 210, 210, 211, 213, 214, 220, 220, 226, 235], "X": [56, 56, 61, 61, 62, 62, 62, 62, 81, 81, 83, 86, 86, 87, 93, 93, 110, 113, 137, 138, 138, 143, 173, 173, 174, 178, 194, 194, 195, 195, 195, 198, 200, 200, 200, 201, 204, 207, 207, 212, 213, 213, 220, 220, 223, 223, 231, 234]}, "dispersion_cm-1": {"(ζ, 0, 0)": {"ζ = 0": [0, 0, 0, 51, 51, 51, 54, 54, 54, 54, 54, 70, 70, 70, 70, 70, 70, 166, 166, 166, 174, 187, 187, 187, 191, 191, 195, 195, 195, 196, 196, 198, 199, 199, 199, 201, 203, 203, 203, 203, 206, 209, 210, 210, 212, 212, 212, 242], "ζ = 1/2*": [34, 34, 55, 55, 58, 58, 59, 68, 69, 69, 70, 70, 71, 76, 76, 81, 81, 151, 152, 152, 154, 159, 179, 179, 184, 187, 195, 195, 195, 196, 196, 198, 201, 201, 201, 201, 205, 206, 206, 210, 210, 212, 213, 215, 218, 218, 220, 239], "ζ = 1": [56, 56, 61, 61, 62, 62, 62, 62, 81, 81, 83, 86, 86, 87, 93, 93, 110, 113, 137, 138, 138, 143, 173, 173, 174, 178, 194, 194, 195, 195, 195, 198, 200, 200, 200, 201, 204, 207, 207, 212, 213, 213, 220, 220, 223, 223, 231, 234]}, "(ζ, ζ, 0)": {"ζ = 0": [0, 0, 0, 51, 51, 51, 54, 54, 54, 54, 54, 70, 70, 70, 70, 70, 70, 166, 166, 166, 174, 187, 187, 187, 191, 191, 195, 195, 195, 196, 196, 198, 199, 199, 199, 201, 203, 203, 203, 203, 206, 209, 210, 210, 212, 212, 212, 242], "ζ = 1/2*": [34, 54, 56, 59, 64, 65, 68, 68, 70, 74, 74, 78, 80, 83, 84, 85, 90, 132, 135, 151, 153, 157, 160, 173, 185, 192, 193, 193, 195, 196, 197, 198, 200, 200, 202, 205, 205, 207, 207, 211, 212, 212, 215, 218, 220, 221, 221, 234], "ζ = 1": [56, 56, 61, 61, 62, 62, 62, 62, 81, 81, 83, 86, 86, 87, 93, 93, 110, 113, 137, 138, 138, 143, 173, 173, 174, 178, 194, 194, 195, 195, 195, 198, 200, 200, 200, 201, 204, 207, 207, 212, 213, 213, 220, 220, 223, 223, 231, 234]}, "(ζ, ζ, ζ)": {"ζ = 0": [0, 0, 0, 51, 51, 51, 54, 54, 54, 54, 54, 70, 70, 70, 70, 70, 70, 166, 166, 166, 174, 187, 187, 187, 191, 191, 195, 195, 195, 196, 196, 198, 199, 199, 199, 201, 203, 203, 203, 203, 206, 209, 210, 210, 212, 212, 212, 242], "ζ = 1/4*": [24, 24, 52, 52, 58, 58, 59, 60, 67, 70, 70, 70, 70, 70, 78, 78, 79, 147, 158, 158, 163, 170, 170, 172, 193, 193, 195, 195, 195, 197, 197, 198, 201, 201, 203, 204, 204, 206, 206, 209, 209, 209, 210, 211, 216, 216, 218, 239], "ζ = 1/2": [42, 42, 44, 44, 64, 64, 65, 68, 69, 69, 81, 85, 85, 87, 87, 88, 108, 111, 152, 152, 154, 154, 154, 159, 193, 193, 194, 194, 194, 197, 197, 198, 200, 200, 203, 205, 205, 207, 207, 210, 210, 211, 213, 214, 220, 220, 226, 235]}}, "density_of_states": {"bin_width_cm-1": 20, "percent_of_modes": [0, 1, 7, 18, 8, 1, 3, 7, 4, 17, 26, 7, 0]}, "mean_frequency_cm-1": 150, "mean_frequency_by_element_cm-1": {"Zn": 145, "Te": 128, "Se": 158}, "debye_temperature_of_the_mean_frequency_K": 287, "widest_gap_cm-1": 0, "zero_point_energy_meV_per_atom": 27.8, "vibrational_free_energy_meV_per_atom": {"50 K": 27, "100 K": 22, "200 K": 0, "298 K": -33, "600 K": -177, "1000 K": -428}, "vibrational_entropy_J_per_K_mol_atoms": {"50 K": 4.9, "100 K": 13.6, "200 K": 27.5, "298 K": 36.7, "600 K": 53.7, "1000 K": 66.4}, "isochoric_heat_capacity_J_per_K_mol_atoms": {"50 K": 8.5, "100 K": 16.9, "200 K": 22.4, "298 K": 23.7, "600 K": 24.6, "1000 K": 24.8}, "isochoric_specific_heat_at_298_K_J_per_g_K": 0.315, "mean_on_site_force_constant_N_per_m": {"Zn": 96, "Te": 155, "Se": 134}, "rms_displacement_along_one_axis_at_298_K_Å": {"Zn": 0.115, "Te": 0.099, "Se": 0.098}, "rms_displacement_along_one_axis_at_0_K_Å": {"Zn": 0.049, "Te": 0.038, "Se": 0.042}}, "ground_state": {"method": "r²SCAN", "program": "dft", "energy_above_hull_meV_per_atom": 13, "magnetic_order": "none"}, "notes_on_the_results": {"notes": ["The zone's boundary is listed only where a wave doubles the cell. The softest mode there has 45% of its kinetic energy on Zn, 33% on Se and 23% on Te, and moves the atoms mostly across the wavevector.", "The spectrum has no gap wider than 6 cm⁻¹."]}, "run_times": {"this_property": ["r²SCAN single point (16 atoms, 4×4×4 k-mesh): 16 s on 4 vCPUs (AMD EPYC).", "r²SCAN single point, 26 runs: from 15 s (16 atoms, 4×4×4 k-mesh) to 41 s (32 atoms, 32 k-points) on 16 vCPUs (AMD EPYC), summing to 12 min.", "r²SCAN DFPT permittivity and Born charges with their ground state (16 atoms, 4×4×4 k-mesh, further k-points of its own for the field's response): 33 s on 16 vCPUs (AMD EPYC).", "phonopy, phonon spectrum and thermal properties from given force constants (16 atoms): 2 s on 4 vCPUs (AMD EPYC).", "phonopy, phonon density of states from given force constants (16 atoms): 2 s on 4 vCPUs (AMD EPYC).", "phonopy, phonon dispersion from given force constants (16 atoms): 1 s on 4 vCPUs (AMD EPYC).", "Together these used 3.4 vCPU-hours."]}}